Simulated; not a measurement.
{"formula": "Sr2Rh4SnSb3", "space_group": "P-4m2", "property": "phonon-limited electrical resistivity", "method": {"name": "An attempt at harmonic phonons and their coupling to each spin's electrons by linear response in PBEsol, without spin–orbit coupling", "program": "dft", "known_error": "It leaves out magnons and disorder of the spins, and in our tests it gave 0.24 to 0.79 times the measured resistivities of seven magnets that are ordered at 300 K, and Fe's current a polarisation of 21%, against 77% measured in a film (arXiv:2412.20531)."}, "notes": ["It's in PBEsol since we don't run r²SCAN's linear response on magnets."], "caution": "The crystal's structure or ground state is in some doubt; see the notes after the results.", "values": {"resistivity_300K_microohm_cm": null}, "structure": {"cell": {"a": 4.529, "c": 10.736}, "sites": [["Sr", "2g", 0, 0.5, 0.2484], ["Rh", "1a", 0, 0, 0], ["Rh", "1b", 0.5, 0.5, 0], ["Rh", "2g", 0, 0.5, 0.6282], ["Sn", "1c", 0.5, 0.5, 0.5], ["Sb", "1d", 0, 0, 0.5], ["Sb", "2g", 0, 0.5, 0.8722]], "relaxed_in": "r²SCAN", "starting_structure": "a calculated one from the Alexandria database"}, "ground_state": {"method": "r²SCAN", "program": "dft", "energy_above_hull_meV_per_atom": 0, "magnetic_order": "ferromagnetic", "kind_of_order_is_decided_in_this_method": false}, "notes_on_the_results": {"notes": ["No value is given. PBEsol loses its moments, so the response would be of another state than the ground state's. Either state may be the real one.", "The remaining notes are on the crystal's structure and ground state.", "The magnetic order is undecided, since the lowest states are too close to rank with confidence. DFT often gives a metal weak moments that the real one lacks, so this one's may not be real."]}, "run_times": {"this_property": ["PBEsol single point, 3 runs (10 atoms): from 20 s (75 k-points, spin-polarised) to 50 s (384 k-points, spin-polarised) on 4 vCPUs (Intel Xeon), summing to 1.7 min.", "PBEsol relaxation (10 atoms, 192 k-points, 5 steps): 33 s on 4 vCPUs (Intel Xeon).", "Together these used 9.0 vCPU-minutes."]}}